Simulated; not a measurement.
{"material": "amorphous Zn₄₆In₃₂Ga₂₂ oxide", "nominal_atomic_percent": {"Ga": 9.69, "In": 14.1, "O": 55.95, "Zn": 20.26}, "how_its_cells_were_made": "The learned potential PET-MAD-S 1.6 cooled 6 melts of about 101 atoms (starting temperature 3000 to 3500 K) at 66 to 77 K/ps, with its pressure corrected to DFT's, to 45% of their starting temperature, and then to 300 K in a few ps. VASP, in r²SCAN+rVV10 without spin, then relaxed each glass's atoms and volume at 0 K. Springs kept the hot anions from pairing. So fast a quench leaves more disorder than a real glass has, and the composition may really crystallise or unmix.", "cell": "Number 5 of 6. One cell's values scatter about the glass's.", "atoms_in_the_cell": {"Ga": 10, "In": 14, "O": 56, "Zn": 20}, "structure": {"method": "A learned potential's quench, last relaxed in r²SCAN+rVV10 by our DFT code.", "cubic_cell_side_angstrom": 10.686, "positions_angstrom": {"Ga": [[0.41, 7.29, 5.98], [7.67, 9.36, 2.73], [6.63, 5.72, 10.16], [2.54, 1.87, 9.09], [6.48, 1.44, 3.29], [6.27, 8.51, 0.35], [2.09, 9.66, 4.18], [1.31, 6.58, 3.17], [1.69, 1.31, 1.63], [6.75, 2.57, 5.88]], "In": [[1.0, 10.47, 7.06], [8.43, 0.04, 7.76], [5.58, 5.42, 5.81], [3.59, 9.88, 1.08], [1.82, 4.41, 0.49], [3.65, 2.04, 5.87], [3.69, 4.96, 8.32], [4.01, 4.26, 2.88], [1.28, 7.91, 9.27], [9.19, 4.69, 4.31], [6.16, 7.8, 7.97], [5.3, 0.18, 8.62], [9.3, 5.78, 0.98], [3.77, 6.79, 0.58]], "O": [[5.42, 1.4, 5.03], [10.46, 5.68, 2.73], [1.67, 6.36, 4.97], [6.18, 10.3, 3.34], [2.55, 5.73, 2.05], [7.87, 1.94, 4.48], [3.72, 8.91, 4.76], [7.7, 9.55, 0.9], [5.17, 5.21, 1.07], [10.2, 9.55, 8.62], [2.35, 9.14, 7.96], [2.44, 6.0, 9.76], [2.85, 3.43, 4.5], [1.98, 0.74, 5.31], [7.09, 7.79, 3.54], [0.41, 6.78, 7.75], [5.82, 1.81, 10.05], [5.03, 5.86, 3.86], [5.17, 9.46, 7.07], [2.78, 0.94, 0.05], [7.91, 6.63, 8.85], [0.32, 2.14, 2.57], [0.86, 1.5, 8.48], [10.62, 4.45, 10.4], [9.46, 6.53, 5.51], [3.69, 1.25, 7.82], [10.28, 7.57, 0.1], [1.34, 8.39, 2.95], [4.26, 6.59, 7.08], [2.65, 0.1, 2.7], [5.38, 7.3, 9.86], [7.27, 9.42, 8.92], [5.76, 4.82, 8.78], [0.03, 3.59, 5.23], [2.32, 8.43, 0.33], [8.79, 1.32, 9.6], [9.28, 10.03, 3.26], [7.77, 1.59, 1.79], [6.92, 6.89, 6.32], [0.76, 9.04, 5.52], [0.28, 0.09, 0.93], [5.18, 9.98, 10.49], [4.86, 8.22, 1.74], [9.9, 0.88, 6.47], [7.98, 4.79, 2.66], [7.4, 6.88, 0.82], [7.86, 4.32, 10.65], [7.81, 9.75, 5.9], [5.44, 2.72, 2.36], [5.01, 3.56, 6.57], [6.89, 1.59, 7.48], [9.46, 4.06, 7.91], [1.96, 4.07, 7.45], [7.51, 4.31, 5.75], [2.76, 2.97, 1.68], [3.24, 3.43, 9.79]], "Zn": [[8.89, 8.21, 9.52], [7.31, 0.67, 0.12], [1.75, 4.6, 5.64], [3.5, 8.36, 6.64], [4.39, 2.44, 0.53], [9.56, 0.95, 2.13], [8.11, 7.94, 5.23], [0.46, 4.97, 8.45], [6.54, 6.11, 2.48], [1.14, 2.26, 4.26], [8.97, 0.33, 4.86], [7.14, 3.44, 1.53], [5.87, 10.15, 5.36], [10.34, 2.68, 6.94], [6.23, 3.04, 8.63], [8.39, 5.62, 7.2], [9.1, 3.23, 9.64], [10.52, 0.42, 9.82], [0.47, 8.87, 1.33], [4.99, 7.97, 3.68]]}}, "density": {"method": "The volume that VASP's r²SCAN+rVV10 gave after the learned potential's quench.", "known_error": "It was 4% from the measured density (root mean square) in 45 oxide glasses and dense films.", "g_per_cm3": 6.13}, "thermal_conductivity": {"method": "Calculated by the harmonic theory of Allen and Feldman, in r²SCAN+rVV10 without spin, by our plane-wave PAW DFT code. That relaxed the cell's atoms again at its volume, to 0.003 eV/Å, and found its force constants by perturbation theory, at 500 eV and Γ. They were interpolated to 4×4×4 wavevectors, with the long-ranged forces of the Born charges. A mode's diffusivity sums its couplings to the others by the heat flux, and we gave that sum's delta function a Gaussian's standard deviation of 1 meV, which is four spacings of the lower half of the modes. The modes have Bose–Einstein statistics, and the structure is frozen at every temperature. Anharmonicity, the long free paths of sound waves, any electrons' heat and a film's interfaces are left out.", "known_error": "It usually reads low, and it failed its check on films. For about 55 bulk oxide glasses at room temperature, it gave a median 0.8 of the measured value, and 0.65 to 1.1 for eight in ten. About a quarter of those were measured as diffusivities, which we multiplied by our own heat capacities. For 19 oxide and nitride films the median was 0.8 too, but that range was 0.5 to 1.6, and it predicted the changes between one laboratory's films no better than assuming none. In–Zn and In–Ga–Zn oxides read 0.45 to 0.75, and no oxide of Hf or Zr could be checked. Other temperatures are nearly unchecked, and the cold values can be much lower still, as Si₃N₄'s was at 100 K.", "cautions": ["Some of these results are doubtful; see the notes after them."], "at_300_k_w_per_m_k": 0.818, "along_x_y_and_z_at_300_k_w_per_m_k": [0.747, 0.841, 0.866], "by_temperature_w_per_m_k": {"100 K": 0.471, "150 K": 0.613, "200 K": 0.709, "250 K": 0.774, "300 K": 0.818, "400 K": 0.872, "500 K": 0.9, "600 K": 0.917}, "notes_on_the_results": {"cautions": ["In this cell, the Bragg reflections are near or over our limit for a glass, so there may be some crystalline order."]}}, "dielectric_response": {"method": "Perturbation theory in r²SCAN+rVV10 by our DFT code, on a shifted 2×2×2 mesh, with the ions' part from the harmonic modes at Γ. One soft mode can dominate that part in a cell.", "known_error": "These weren't themselves checked against measurements. In 356 oxide cells both constants were a median 2% above those of a method in VASP, whose static constant erred by about 25% against measured oxides. That one was 1.6 to 1.8 times too high for five of nine films with much La or Zr, and only 0.4 to 0.6 of the four highest measured constants, those of Nb₂O₅, SrTa₂O₆, LaLuO₃ and a bismuth borate.", "electronic_dielectric_constant": 4.23, "static_dielectric_constant": 16.8, "mean_born_charges_e": {"Ga": 2.94, "In": 3.24, "O": -2.1, "Zn": 2.13}}, "run_times": ["r²SCAN+rVV10 relaxation, perturbation theory with a field and Allen–Feldman sums in our DFT code (100 atoms): 703 s on 16 vCPUs (AMD EPYC)."]}